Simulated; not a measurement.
{"formula": "Ti5Co6Al", "space_group": "Immm", "property": "magnetic ground state among collinear orders", "method": {"name": "r²SCAN", "program": "dft", "known_error": "On metals of V to Ni other than oxides and halides in our tests, it told rightly whether a magnet has a net moment or is an antiferromagnet in 82 of 96, made strong magnets' net moments 14% too large on average, and gave moments to 13 of 22 that have no magnetic order. Its competing phases and elements may have used any of our builds. Put on one zero, their energies agreed within 0.13 meV per atom in nine of ten, but about one magnetic run in fifty ended in another state."}, "notes": ["The moments are spins alone, and a site's is that within a sphere whose radius is about 0.4 of its atom's shortest bond.", "A label such as Ti1 counts that element's sites, in the structure's order.", "The polarisation is averaged over about 0.1 eV.", "Moments that are too large can reverse the polarisation's sign, as they do in iron.", "r²SCAN puts the magnetic metals Cr, Fe and Co too low in energy beside many of their compounds, so one that has been made can seem unstable, most of all where that element is among its competing phases.", "In our tests r²SCAN made most magnetic metals' net moments too large, a few by over half. A weak moment can be several times too large, and even a large one may not be real."], "caution": "Some of these results are doubtful; see the notes after them.", "values": {"magnetic_order": "ferromagnetic", "kind_of_order_is_decided_in_this_method": true, "net_moment_μB_per_formula_unit": 4.81, "magnetisation_T": 0.36, "site_moments_μB": {"Ti1": -0.26, "Ti2": -0.27, "Ti3": -0.34, "Co1": 1.24, "Co2": 1.32}, "spin_polarisation_at_fermi_level_percent": 80, "list_of_orders": [{"order": "parallel spins", "energy_meV_per_magnetic_atom": 0}, {"order": "spins opposed in none of the Co1–Co1 pairs at 2.89 Å, 2/3 of the Co2–Co2 pairs at 2.93 Å and 1/3 of the Co1–Co2 pairs at 4.17 Å", "energy_meV_per_magnetic_atom": 41}, {"order": "spins opposed in none of the Co1–Co1 pairs at 2.89 Å, 1/3 of the Co2–Co2 pairs at 2.93 Å and 2/3 of the Co1–Co2 pairs at 4.17 Å", "energy_meV_per_magnetic_atom": 82}, {"order": "spins opposed in all of the Co1–Co1 pairs at 2.89 Å, 1/3 of the Co2–Co2 pairs at 2.93 Å and 2/3 of the Co1–Co2 pairs at 4.17 Å", "energy_meV_per_magnetic_atom": 88}]}, "structure": {"cell": {"a": 4.191, "b": 5.934, "c": 12.574}, "sites": [["Ti", "2a", 0, 0, 0], ["Ti", "4i", 0, 0, 0.3384], ["Ti", "4j", 0.5, 0, 0.1681], ["Co", "4h", 0, 0.2567, 0.5], ["Co", "8l", 0, 0.2472, 0.1686], ["Al", "2d", 0.5, 0, 0.5]], "relaxed_in": "r²SCAN", "starting_structure": "a calculated one from the Alexandria database"}, "ground_state": {"method": "r²SCAN", "program": "dft", "energy_above_hull_meV_per_atom": 9}, "notes_on_the_results": {"notes": ["By their coarse meshes of k-points, the list's energies can be several meV off.", "The opposed moments on Ti are too small to count in the order's name, and over 0.5 μB they would make it ferrimagnetic.", "This is the lowest state found from 19 collinear starts. The list's distances and energies, per Co, are from rougher runs with fewer k-points, on the structure relaxed from parallel spins. With the two compared states relaxed and with the full k-points, the best other state of short period (spins opposed in none of the Co1–Co1 pairs at 2.89 Å, 1/3 of Co2–Co2 at 2.93 Å and 2/3 of Co1–Co2 at 4.17 Å) lies 77 meV per Co higher. An order that turns over less often, as with two layers up and two down, or unevenly, as with one spin in four, lies closer to parallel spins, at +38 meV per Co with the full k-points, but isn't counted as the best other state. The list leaves out further states, from +83 up."]}}